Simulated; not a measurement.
{"formula": "Bi2Te2Se", "space_group": "P2_1/m", "property": "Seebeck coefficient against doping and temperature", "of": {"carriers": "electrons"}, "method": {"name": "Boltzmann equation at a constant relaxation time, on r²SCAN's bands with spin–orbit coupling and without rVV10", "program": "The DFT code and BoltzTraP2 26.3.1", "known_error": "In our tests on six undoped semimetals at 300 K, it had the wrong sign in four, and missed the measured coefficients by 9 to 177 μV/K. In later tests with the DFT code on ScAs and WSi₂, whose bands overlap by over 1 eV, it had the right signs, and missed their small coefficients by up to 7 μV/K. In our tests on 18 doped crystals with gaps under 1 eV in r²SCAN, it missed 76 measured coefficients by 24 μV/K in the median, and nine in ten by under 100. Our checks add no k-points between the lines that a note describes, so a value can occasionally be off by several times what they show, above all where many bands cross near an edge, as in a supercell."}, "notes": ["The undoped values hang on the gap, and the coefficient above all on the assumption that electrons and holes have the same relaxation time.", "Each mass is that of one parabolic band with as many electrons and the same conductivity or Seebeck coefficient. Those are of the electrons alone, and count the undoped crystal's own among them.", "While one sign of carrier conducts, the coefficient depends on how the relaxation time changes with energy, and not on its length. The second set of values has scattering in proportion to the density of states, which in doped crystals missed measurements by more, nearly always falling short, and sometimes had the wrong sign.", "The highest power factor is sought among the dopings of 10¹⁷ to 10²¹ per cm³ that give the coefficient the carriers' own sign, and leave the Fermi level within 0.5 eV of the gap.", "Doping only moves the Fermi level in the static crystal's bands, which is crude at 10²¹ per cm³. Phonon drag and polarons are left out, and whether the crystal can be so doped or so heated isn't calculated.", "The remaining notes are on the crystal's structure and ground state.", "The ground state's two gaps alone don't show whether spin–orbit coupling has inverted the bands.", "Without spin–orbit coupling, the gap in r²SCAN+rVV10 of a compound of Pb, Bi or Po can be far wider than the real one, as it is in PbTe and Bi₂Te₃.", "With spin–orbit coupling a gap in r²SCAN+rVV10 is usually too narrow, unless the bands are inverted, so it needn't be nearer the real one than the gap without."], "caution": "Some of these results are doubtful; see the notes after them.", "values": {"net_doping_per_cm3": [1e+18, 1e+19, 1e+20, 1e+21], "seebeck_coefficient_microvolt_per_K": {"300 K": [-139, -180, -126, -24], "600 K": [-138, -155, -187, -52], "900 K": [-130, -135, -161, -74]}, "seebeck_coefficient_with_scattering_by_density_of_states_microvolt_per_K": {"300 K": [-188, -123, -3, -29], "600 K": [-122, -117, -71, -54], "900 K": [-114, -114, -104, -61]}, "seebeck_coefficient_by_axis_microvolt_per_K": {"best conducting": {"300 K": [-180, -192, -144, -26], "600 K": [-210, -218, -210, -54], "900 K": [-195, -197, -198, -75]}, "second": {"300 K": [-115, -158, -68, -26], "600 K": [-4, -26, -108, -54], "900 K": [31, 24, -39, -79]}, "third": {"300 K": [-3, -159, -95, 19], "600 K": [22, -4, -114, 1], "900 K": [48, 41, -20, -33]}}, "conductivity_over_relaxation_time_1e18_per_ohm_m_s": {"300 K": [0.65, 1.4, 10, 72], "600 K": [4.3, 4.6, 10, 67], "900 K": [11, 11, 14, 62]}, "conductivity_over_relaxation_time_by_axis_1e18_per_ohm_m_s": {"best conducting": {"300 K": [1.2, 2.7, 22, 190], "600 K": [8.6, 9.4, 23, 180], "900 K": [23, 24, 33, 160]}, "second": {"300 K": [0.49, 1.0, 5.2, 16], "600 K": [2.5, 2.6, 4.3, 16], "900 K": [5.3, 5.3, 5.7, 16]}, "third": {"300 K": [0.28, 0.49, 3.3, 9.5], "600 K": [1.7, 1.7, 2.8, 8.4], "900 K": [3.6, 3.6, 3.8, 7.9]}}, "undoped_seebeck_coefficient_microvolt_per_K": {"300 K": -117, "600 K": -136, "900 K": -130}, "undoped_seebeck_coefficient_with_scattering_by_density_of_states_microvolt_per_K": {"300 K": -195, "600 K": -122, "900 K": -115}, "undoped_seebeck_coefficient_by_axis_microvolt_per_K": {"best conducting": {"300 K": -166, "600 K": -208, "900 K": -195}, "second": {"300 K": -92, "600 K": -1, "900 K": 32}, "third": {"300 K": 37, "600 K": 25, "900 K": 49}}, "undoped_conductivity_over_relaxation_time_1e18_per_ohm_m_s": {"300 K": 0.6, "600 K": 4.2, "900 K": 11}, "undoped_conductivity_over_relaxation_time_by_axis_1e18_per_ohm_m_s": {"best conducting": {"300 K": 1.1, "600 K": 8.5, "900 K": 23}, "second": {"300 K": 0.46, "600 K": 2.5, "900 K": 5.3}, "third": {"300 K": 0.27, "600 K": 1.7, "900 K": 3.6}}, "undoped_carriers_of_each_sign_per_cm3": {"300 K": 3.6e+18, "600 K": 3.4e+19, "900 K": 1e+20}, "fermi_level_above_the_conduction_band_bottom_eV": {"300 K": [-0.01, 0.03, 0.13, 0.32], "600 K": [0.02, 0.03, 0.09, 0.32], "900 K": [0.03, 0.04, 0.08, 0.31]}, "conductivity_mass_in_electron_masses": {"300 K": [0.21, 0.22, 0.28, 0.39], "600 K": [0.28, 0.29, 0.31, 0.42], "900 K": [0.34, 0.34, 0.35, 0.45]}, "seebeck_mass_in_electron_masses": {"300 K": [0.44, 0.46, 1.0, 0.81], "600 K": [0.92, 0.94, 1.1, 0.87], "900 K": [1.1, 1.1, 1.1, 0.86]}, "highest_power_factor_over_relaxation_time_1e10_W_per_m_K2_s": {"300 K": 26, "600 K": 48, "900 K": 57}, "doping_at_that_power_factor_per_cm3": {"300 K": 3e+20, "600 K": 3e+20, "900 K": 4e+20}, "seebeck_coefficient_at_that_power_factor_microvolt_per_K": {"300 K": -101, "600 K": -139, "900 K": -138}, "gap_of_these_bands_eV": 0.1}, "structure": {"cell": {"a": 6.26, "b": 4.349, "c": 12.386, "beta": 101.61}, "sites": [["Bi", "2e", 0.1125, 0.25, 0.1495], ["Bi", "2e", 0.2796, 0.25, 0.5878], ["Te", "2e", 0.6333, 0.25, 0.2397], ["Te", "2e", 0.8106, 0.25, 0.6152], ["Se", "2e", 0.7451, 0.25, 0.9628]], "relaxed_in": "r²SCAN+rVV10", "starting_structure": "a calculated one from the Alexandria database"}, "ground_state": {"method": "r²SCAN+rVV10", "program": "dft", "energy_above_hull_meV_per_atom": 95, "magnetic_order": "none"}, "notes_on_the_results": {"notes": ["The undoped crystal's own electrons and holes change the coefficient by 10 μV/K or more up to 10¹⁹ per cm³ at 300 K, up to 10²⁰ at 600 K and up to 10²⁰ at 900 K, and the second set's often at heavier doping and lower temperature too. Those values hang on the gap, and on giving electrons and holes the same relaxation time. r²SCAN usually makes a gap too narrow. HSE06 gives these bands a gap of 0.17 eV.", "The bands have a gap of 0.10 eV, against a gap of 0.44 eV without spin–orbit coupling. A narrow gap or an overlap can change much with the method, and these results with it.", "The sums count the calculated bands' states within 1.2 eV of the band edges, with BoltzTraP2's limit on the Fermi function's argument (fd._FD_XMAX) set to 60. For the second set, our script finds the mean squared velocity at each energy in bins of 0.005 meV, on up to eight randomly shifted k-meshes.", "BoltzTraP2 interpolated the bands from 4,334 k-points that symmetry leaves distinct, and misses further points near the edges by about 1 meV. The crystal's lattice planes lie up to 12.1 Å apart, so each k-point near a band edge was put on a line of 16 across the zone, at right angles to those planes. As a check, the sums were repeated with lines of half as many, and with a Fourier series that is smoother from one line to the next, and on a coarser mesh of the interpolated bands, each time with other random shifts. That changes the given tables of Seebeck coefficients and conductivities by 2% or less, with a coefficient's size taken as at least 86 μV/K and at most 500.", "The values without an axis are for grains of all orientations side by side. In so low a symmetry the axes are the conductivity's principal ones, which are found anew at each doping and temperature. It can conduct under 5% as well along the third as it does at best, so the coefficient there is of little use, and a few carriers of the other sign can set it.", "The remaining notes are on the crystal's structure and ground state.", "Started from a learned potential's guess instead, DFT relaxes the crystal into another form, with space group P2_1/m and 34.88 Å³ per atom, which is 52 meV per atom lower.", "The crystal lies 95 meV per atom above another structure of this formula, one from the Materials Project in space group R-3m."]}, "run_times": {"this_property": ["r²SCAN single point, 2 runs (10 atoms): 8 s (36 k-points) and 16 s (120 k-points) on 4 vCPUs (AMD EPYC).", "r²SCAN single point with band energies, 3 runs (10 atoms, 72 k-points): from 10 s (bands at 88 k-points) to 17 s (bands at 128 k-points) on 16 vCPUs (AMD EPYC), summing to 41 s.", "r²SCAN single point with band energies, 2 runs (10 atoms, 72 k-points): 16 s (bands at 17 k-points) and 19 s (bands at 34 k-points) on 4 vCPUs (AMD EPYC).", "r²SCAN+SOC single point with band energies, 6 runs (10 atoms, 60 k-points): from 36 s (bands at 39 k-points) to 94 s (bands at 133 k-points) on 16 vCPUs, summing to 6.2 min.", "r²SCAN+SOC single point with band energies, 15 runs (10 atoms, 60 k-points): from 66 s to 6.3 min (both of those: bands at 241 k-points) on 16 vCPUs (Intel Xeon), summing to 46 min.", "BoltzTraP2, band interpolation and Boltzmann transport, 3 runs (10 atoms, 10 bands, 4,334 irreducible k-points): 2.0 to 3.9 min each on 16 vCPUs (AMD EPYC), summing to 9.3 min.", "BoltzTraP2, band interpolation and Boltzmann transport (10 atoms, 10 bands, 2,174 irreducible k-points): 99 s on 4 vCPUs (AMD EPYC).", "Together these used 17 vCPU-hours."]}}